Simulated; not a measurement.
{"material": "amorphous Sb₁₁Ge₁₀Se₆₇Te₁₂", "nominal_atomic_percent": {"Ge": 10.0, "Sb": 11.0, "Se": 67.0, "Te": 12.0}, "how_its_cells_were_made": "A learned potential (a NEP) cooled 6 melts of about 100 atoms (starting temperature 1200 K) at 0.7 K/ps, under 0.3 GPa, and another, PET-MAD, annealed them. VASP, in r²SCAN+rVV10 without spin, then relaxed each glass's atoms and volume at 0 K. The melts were cooled under a load, which was chosen to bring six trial glasses near their measured densities. So fast a quench leaves more disorder than a real glass has, and the composition may really crystallise or unmix.", "cell": "Number 6 of 6. One cell's values scatter about the glass's.", "atoms_in_the_cell": {"Ge": 10, "Sb": 12, "Se": 68, "Te": 12}, "structure": {"method": "A learned potential's quench, last relaxed in r²SCAN+rVV10 by our DFT code.", "cubic_cell_side_angstrom": 14.667, "positions_angstrom": {"Ge": [[11.06, 6.52, 1.26], [6.43, 2.19, 13.04], [11.07, 9.67, 6.17], [3.78, 3.16, 14.38], [1.37, 2.04, 1.68], [9.98, 7.53, 9.12], [0.64, 11.42, 1.01], [12.28, 12.05, 1.67], [0.8, 7.16, 11.38], [11.32, 0.36, 10.96]], "Sb": [[4.42, 5.13, 7.3], [6.39, 9.71, 12.03], [7.96, 7.73, 6.29], [13.13, 5.09, 9.58], [7.53, 6.42, 14.26], [4.42, 13.83, 12.61], [9.43, 11.79, 3.41], [13.8, 9.58, 8.94], [5.31, 7.11, 3.23], [14.11, 6.69, 14.47], [14.36, 2.5, 5.87], [1.76, 13.9, 3.4]], "Se": [[11.42, 11.81, 5.31], [12.39, 2.2, 12.01], [8.63, 3.01, 13.29], [1.11, 11.26, 8.13], [1.44, 12.22, 11.65], [3.39, 12.79, 10.43], [0.77, 7.55, 9.04], [4.93, 8.68, 9.22], [14.14, 11.48, 3.1], [9.91, 13.81, 12.47], [7.13, 0.11, 3.18], [10.62, 10.42, 1.52], [13.13, 8.59, 6.64], [0.9, 4.33, 1.86], [4.91, 3.98, 12.44], [9.69, 6.07, 7.33], [13.5, 12.12, 14.29], [14.66, 4.94, 11.72], [14.26, 13.77, 6.06], [6.96, 5.87, 4.83], [3.05, 7.18, 12.15], [10.21, 4.96, 2.83], [9.77, 8.54, 4.55], [14.29, 2.17, 8.48], [6.64, 9.39, 3.12], [1.7, 9.32, 0.6], [11.15, 3.79, 10.78], [7.77, 3.1, 6.97], [8.38, 7.28, 10.87], [13.87, 5.85, 4.52], [5.44, 1.57, 0.45], [1.13, 6.76, 5.45], [3.19, 1.43, 3.07], [5.58, 11.71, 13.53], [11.83, 5.6, 13.9], [14.2, 8.7, 12.65], [2.49, 12.96, 1.04], [1.83, 1.89, 13.98], [6.15, 5.27, 1.45], [10.13, 8.67, 12.36], [12.56, 0.64, 5.72], [5.77, 2.25, 6.02], [11.73, 2.23, 0.56], [10.07, 1.09, 9.1], [6.52, 5.86, 9.59], [2.87, 5.15, 5.1], [3.22, 4.85, 1.34], [9.01, 7.74, 1.27], [6.8, 11.68, 7.75], [3.39, 9.18, 10.97], [6.38, 0.42, 11.45], [2.55, 4.54, 9.01], [9.81, 9.77, 8.23], [8.31, 14.29, 5.18], [12.74, 4.5, 6.13], [12.94, 13.47, 10.11], [10.92, 13.85, 2.5], [4.82, 12.5, 4.45], [5.7, 8.23, 14.09], [2.73, 9.46, 2.74], [7.17, 12.97, 1.67], [12.95, 7.86, 1.82], [3.9, 7.75, 7.35], [12.0, 7.36, 10.35], [8.74, 10.44, 13.06], [1.49, 10.58, 5.88], [14.38, 0.54, 2.36], [6.98, 12.13, 9.98]], "Te": [[0.14, 14.45, 11.73], [11.83, 3.03, 2.98], [4.88, 11.09, 2.14], [9.6, 11.93, 10.66], [3.15, 0.93, 7.27], [10.34, 13.36, 8.22], [9.51, 1.08, 0.24], [7.56, 3.53, 9.45], [0.74, 14.55, 8.39], [4.02, 10.46, 5.78], [6.28, 14.23, 6.8], [3.64, 2.33, 9.61]]}}, "density": {"method": "The volume that VASP's r²SCAN+rVV10 gave after the learned potential's quench.", "known_error": "It was about 4% under the measured density in 32 chalcogenide glasses and films.", "g_per_cm3": 4.78}, "thermal_conductivity": {"method": "Calculated by the harmonic theory of Allen and Feldman, in r²SCAN+rVV10 without spin, by our plane-wave PAW DFT code. That relaxed the cell's atoms again at its volume, to 0.003 eV/Å, and found its force constants by perturbation theory, at 300 eV and Γ. They were interpolated to 4×4×4 wavevectors, with the long-ranged forces of the Born charges. A mode's diffusivity sums its couplings to the others by the heat flux, and we gave that sum's delta function a Gaussian's standard deviation of 0.34 meV, which is four spacings of the lower half of the modes. The modes have Bose–Einstein statistics, and the structure is frozen at every temperature. Anharmonicity, the long free paths of sound waves, any electrons' heat and a film's interfaces are left out.", "known_error": "It usually reads low, and it failed its check on changes. For about 35 chalcogenide glasses and films at room temperature, it gave a median of about 0.75 of the measured value, and 0.6 to 1.15 for eight in ten. Most bulk selenides read about 0.7, as did Ge₂Sb₂Te₅, the best-measured film, while one laboratory's films and two Te-rich glasses mostly read high. It followed the changes among bulk Ge–Ga–Se glasses, but among like tellurides it did worse than assuming none. Other temperatures are unchecked, and many such glasses soften or crystallise below 600 K.", "at_300_k_w_per_m_k": 0.143, "along_x_y_and_z_at_300_k_w_per_m_k": [0.156, 0.147, 0.126], "by_temperature_w_per_m_k": {"100 K": 0.132, "150 K": 0.138, "200 K": 0.141, "250 K": 0.142, "300 K": 0.143, "400 K": 0.144, "500 K": 0.144, "600 K": 0.144}}, "dielectric_response": {"method": "Perturbation theory in r²SCAN+rVV10 by our DFT code, on one shifted k-point, with the ions' part from the harmonic modes at Γ. One soft mode can dominate that part in a cell.", "known_error": "These weren't checked against measurements, and defect levels in a quenched cell's gap can inflate them. In 99 chalcogenide cells the electronic constant was a median 6% above that of a method in VASP, and the static one 9%.", "electronic_dielectric_constant": 9.49, "static_dielectric_constant": 21.0, "mean_born_charges_e": {"Ge": 2.49, "Sb": 2.99, "Se": -1.09, "Te": 1.1}}, "run_times": ["r²SCAN+rVV10 relaxation, perturbation theory with a field and Allen–Feldman sums in our DFT code (102 atoms): 1,221 s on 16 vCPUs (AMD EPYC)."]}